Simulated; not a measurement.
{"formula": "Fe2GeP", "space_group": "P2_1/c", "property": "magnetic ground state among collinear orders", "method": {"name": "r²SCAN", "program": "dft", "known_error": "On metals of V to Ni other than oxides and halides in our tests, it told rightly whether a magnet has a net moment or is an antiferromagnet in 82 of 96, made strong magnets' net moments 14% too large on average, and gave moments to 13 of 22 that have no magnetic order. Its competing phases and elements may have used any of our builds. Put on one zero, their energies agreed within 0.13 meV per atom in nine of ten, but about one magnetic run in fifty ended in another state."}, "notes": ["The moments are spins alone, and a site's is that within a sphere whose radius is about 0.4 of its atom's shortest bond.", "A label such as Fe1 counts that element's sites, in the structure's order.", "r²SCAN puts the magnetic metals Cr, Fe and Co too low in energy beside many of their compounds, so one that has been made can seem unstable, most of all where that element is among its competing phases.", "Plain r²SCAN's moments in the antiferromagnetic metals that we tested were about right where the measured ones are large, but 1 to 2 μB too high where those are about 2 μB or less. Plain r²SCAN also gives moments, small or large, to many metals that have no magnetic order."], "caution": "Some of these results are doubtful; see the notes after them.", "structure": {"cell": {"a": 6.512, "b": 5.935, "c": 5.161, "beta": 89.7}, "sites": [["Fe", "4e", 0.0949, 0.201, 0.0069], ["Fe", "4e", 0.3342, 0.7093, 0.4989], ["Ge", "4e", 0.3744, 0.099, 0.3033], ["P", "4e", 0.1113, 0.5516, 0.1907]], "relaxed_in": "r²SCAN", "starting_structure": "a guess, made by putting other elements into another crystal's structure, and relaxing or resizing it with learned potentials"}, "values": {"magnetic_order": "antiferromagnetic", "kind_of_order_is_decided_in_this_method": true, "net_moment_μB_per_formula_unit": 0.0, "site_moments_μB": {"Fe1": [0.57, -0.57], "Fe2": [2.08, -2.08]}, "list_of_orders": [{"order": "the ground state's order (spins opposed in none of the Fe2–Fe2 pairs at 2.62 Å, none of the Fe1–Fe1 pairs at 2.64 Å, all at 2.67 Å and all of the Fe2–Fe2 pairs at 3.26 Å)", "energy_meV_per_magnetic_atom": -10.2}, {"order": "spins opposed in none of the Fe2–Fe2 pairs at 2.62 Å and all at 3.26 Å (2.1 μB on only half of the Fe)", "energy_meV_per_magnetic_atom": -5.5}, {"order": "parallel spins (2.0 μB on only half of the Fe)", "energy_meV_per_magnetic_atom": 0}, {"order": "spins opposed in all of the Fe2–Fe2 pairs at 2.62 Å, all of the Fe1–Fe1 pairs at 2.64 Å, all at 2.67 Å and all of the Fe2–Fe2 pairs at 3.26 Å", "energy_meV_per_magnetic_atom": 69}]}, "ground_state": {"method": "r²SCAN", "program": "dft", "energy_above_hull_meV_per_atom": 83}, "notes_on_the_results": {"notes": ["By their coarse meshes of k-points, the list's energies can be several meV off.", "Spins are parallel out to 2.65 Å, and opposed in all of the Fe1–Fe1 pairs at 2.69 Å and in none of the Fe1–Fe2 pairs at 2.80 Å. The spins form alternating (010) layers, 3.0 Å apart.", "This is the lowest state found from 59 collinear starts. The list's distances and energies, per Fe, are from rougher runs with fewer k-points, on the structure relaxed from parallel spins. With the two compared states relaxed and with the full k-points, this state lies 11.6 meV per Fe below parallel spins. The list leaves out further states, from +14.5 up."]}}